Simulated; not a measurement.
{"formula": "HfTi2Ag", "space_group": "P4/mmm", "property": "magnetic ground state among collinear orders", "method": {"name": "r²SCAN", "program": "dft", "known_error": "On metals with no moment on V to Ni or in an f shell in our tests, it told rightly whether a magnet has a net moment or is an antiferromagnet in 4 of 7, gave moments to 7 of 18 that have no magnetic order, and made weak magnets' moments several times too large. Its competing phases and elements may have used any of our builds. Put on one zero, their energies agreed within 0.13 meV per atom in nine of ten, but about one magnetic run in fifty ended in another state."}, "notes": ["The moments are spins alone, and a site's is that within a sphere whose radius is about 0.4 of its atom's shortest bond.", "The values with spin–orbit coupling rest on a further run, with no atom moved and the spins started along c. All the others leave it out."], "caution": "Some of these results are doubtful; see the notes after them.", "structure": {"cell": {"a": 3.052, "c": 7.98}, "sites": [["Hf", "1a", 0, 0, 0], ["Ti", "2h", 0.5, 0.5, 0.258], ["Ag", "1b", 0, 0, 0.5]], "relaxed_in": "r²SCAN", "starting_structure": "a calculated one from the Alexandria database"}, "values": {"magnetic_order": "antiferromagnetic", "kind_of_order_is_decided_in_this_method": true, "net_moment_μB_per_formula_unit": 0.0, "site_moments_μB": {"Ti": [0.68, -0.68]}, "with_spin_orbit": {"sizes_of_spin_moments_μB": {"Ti": 0.64}}, "without_it_on_the_same_k_points": {"sizes_of_spin_moments_μB": {"Ti": 0.68}}, "list_of_orders": [{"order": "the ground state's order (spins opposed in all of the Ti–Ti pairs at 3.03 Å and none at 3.89 Å)", "energy_meV_per_magnetic_atom": -6.7}, {"order": "no moments", "energy_meV_per_magnetic_atom": 0}]}, "ground_state": {"method": "r²SCAN", "program": "dft", "energy_above_hull_meV_per_atom": 85}, "notes_on_the_results": {"notes": ["By their coarse meshes of k-points, the list's energies can be several meV off.", "Spins are opposed in all of the Ti–Ti pairs at 3.05 Å and in none at 3.86 Å. The spins form (111) layers 1.1 Å apart, two up and two down. DFT often gives a metal weak moments that the real one lacks, so this one's may not be real.", "This is the lowest state found from nine collinear starts. The list's distances and energies, per Ti, are from rougher runs with fewer k-points, on the structure relaxed from parallel spins. With the two compared states relaxed and with the full k-points, this state lies 7.3 meV per Ti below the state without moments."]}}